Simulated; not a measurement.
{"formula": "EuSiTeO6", "space_group": "P312", "property": "relaxed structure and formation energy", "method": {"name": "r²SCAN", "program": "dft", "known_error": "On oxides and halides in our tests, it missed measured formation enthalpies by 0.07 eV per atom and volumes by 1% on average. Its competing phases and elements may have used any of our builds. Put on one zero, their energies agreed within 0.13 meV per atom in nine of ten, but about one magnetic run in fifty ended in another state."}, "notes": ["A learned potential took the relaxation's first steps, and DFT finished it. No distortion of lower symmetry was looked for, except any that an order of spins or orbitals brings, so the crystal may be unstable against one.", "The values with spin–orbit coupling rest on a further run, with no atom moved and the spins started along c. All the others leave it out.", "The hull is built from a list of measured and predicted phases of these elements, in the same method. Most of those were relaxed by a learned potential and then loosely by DFT, which in a few left the potential's cell as it was.", "Our list of phases has no other structure of this formula, so none was compared.", "r²SCAN can make the volume of a compound of divalent Eu 5% too small.", "r²SCAN can choose the wrong magnetic order in a metal."], "caution": "Some of these results are doubtful; see the notes after them.", "structure": {"cell": {"a": 4.983, "c": 5.33}, "sites": [["Eu", "1a", 0, 0, 0], ["Si", "1d", "1/3", "2/3", 0.5], ["Te", "1f", "2/3", "1/3", 0.5], ["O", "6l", 0.0219, 0.3916, 0.6961]], "relaxed_in": "r²SCAN", "before_relaxation": {"source": "a calculated one from the Open Quantum Materials Database", "space_group": "P312", "cell": {"a": 4.948, "c": 5.174}, "sites": [["Eu", "1a", 0, 0, 0], ["Si", "1d", "1/3", "2/3", 0.5], ["Te", "1f", "2/3", "1/3", 0.5], ["O", "6l", 0.0201, 0.3894, 0.7035]]}}, "values": {"formation_energy_eV_per_atom": -2.275, "energy_above_hull_meV_per_atom": 100, "cohesive_energy_eV_per_atom": 5.18, "band_gap_eV": 0.0, "states_at_fermi_level_per_eV_per_atom": null, "unenhanced_sommerfeld_coefficient_mJ_per_K2_per_mol_of_atoms": null, "density_g_per_cm3": 5.85, "volume_Å3_per_atom": 12.74, "magnetic_order": "antiferromagnetic", "kind_of_order_is_decided_in_this_method": false, "net_moment_μB_per_formula_unit": 0.0, "formation_energy_with_spin_orbit_eV_per_atom": -2.269, "band_gap_with_spin_orbit_eV": 0.0, "states_at_fermi_level_with_spin_orbit_per_eV_per_atom": null, "dimensions_of_bonding": 3, "is_polar": false, "nearest_neighbours_Å": {"Si–O": 1.8, "Te–O": 1.95, "Eu–O": 2.5}, "neighbours": {"Eu": "6 O at 2.50 Å [EuO₆ octahedron, angles 82 to 101°]", "Si": "6 O at 1.80 Å [SiO₆ octahedron, angles 84 to 98°]", "Te": "6 O at 1.95 Å [TeO₆ octahedron, angles 76 to 98°]", "O": "1 Si at 1.80 Å, 1 Te at 1.95 Å (Si–O–Te 100°) and 1 Eu at 2.50 Å"}, "shortest_distances_of_other_pairs_Å": {"Eu–Si": 3.92}, "lowest_mixture_of_other_formulas": [{"formula": "Eu2TeO6", "space_group": "P2_12_12_1", "share_of_atoms": 0.438, "formation_energy_eV_per_atom": -2.384, "structure_is_by_analogy": true}, {"formula": "SiO2", "space_group": "P3_221", "share_of_atoms": 0.333, "formation_energy_eV_per_atom": -3.021, "structure_is_from": "the Materials Project"}, {"formula": "Eu2Te5O13", "space_group": "P-1", "share_of_atoms": 0.139, "formation_energy_eV_per_atom": -1.671, "structure_is_by_analogy": true}, {"formula": "Te4O9", "space_group": "R-3", "share_of_atoms": 0.09, "formation_energy_eV_per_atom": -1.032, "structure_is_from": "the Materials Project"}], "energy_above_that_mixture_meV_per_atom": 100}, "notes_on_the_results": {"notes": ["Through its 6 O, Eu shares corners with 6 Si and 6 Te. Through its 6 O, Si shares edges with 3 Te, and corners with 6 Eu. Through its 6 O, Te shares edges with 3 Si, and corners with 6 Eu.", "The formation energy is relative to distorted bcc Eu (antiferromagnetic in r²SCAN), diamond Si, trigonal Te and O₂ molecules.", "Going by its formulas, the lowest mixture of competing phases holds more trivalent Eu than the crystal does. r²SCAN binds that ion too weakly, and so puts the crystal too low against that mixture.", "The magnetic order is undecided, since the lowest states are too close to rank with confidence.", "Any gap is under 0.05 eV, as the valence and conduction bands touch or nearly do. r²SCAN puts europium's filled 4f states too high, which often closes a gap. In that functional the crystal's electrons nearly fill whole bands, so the real one may well be a semiconductor.", "No value is given for the states at the Fermi level or the Sommerfeld coefficient, since the states vary too steeply with energy there for an average to describe them."]}, "run_times": {"relaxation_and_ground_state": ["The learned potential PET-OMat, first guess at the structure, which DFT may not use (9 atoms): 13 s on 4 vCPUs (Intel Xeon).", "r²SCAN single point, 7 runs (9 atoms, spin-polarised): from 38 s (96 k-points) to 1.8 min (384 k-points, light settings) on 4 vCPUs (Intel Xeon), summing to 8.6 min.", "r²SCAN single point, 2 runs (spin-polarised): 14 s (18 atoms, 196 k-points, light settings) and 43 s (9 atoms, 10×10×10 k-mesh) on 16 vCPUs (Intel Xeon).", "r²SCAN relaxation (9 atoms, 448 k-points, spin-polarised, 6 steps): 35 s on 16 vCPUs (AMD EPYC).", "r²SCAN single point, 4 runs (spin-polarised): from 7 s (18 atoms, 162 k-points, light settings) to 54 s (18 atoms, 500 k-points) on 16 vCPUs, summing to 98 s.", "r²SCAN single point, 2 runs (9 atoms, 6×6×6 k-mesh, spin-polarised, light settings): 35 to 37 s each on 4 vCPUs (Intel Xeon).", "r²SCAN relaxation, 2 runs (9 atoms, spin-polarised): 31 s (720 k-points, 4 steps) and 34 s (360 k-points, 8 steps) on 16 vCPUs (Intel Xeon).", "r²SCAN single point with band energies (18 atoms, 500 k-points, bands at 309 k-points, spin-polarised): 42 s on 16 vCPUs (AMD EPYC).", "r²SCAN single point with density of states (18 atoms, 96 k-points, 768-point k-mesh for the density of states, spin-polarised): 66 s on 16 vCPUs (Intel Xeon).", "r²SCAN+SOC single point with density of states (18 atoms, 96 k-points, 768-point k-mesh for the density of states): 2.1 min on 16 vCPUs (Intel Xeon).", "Together these used 2.8 vCPU-hours."]}}